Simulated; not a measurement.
{"material": "amorphous Zr₀.₇La₀.₃O₁.₈₅ on InAlAs₂", "family": "amorphous insulators on silicon, germanium and other cubic channels", "design": {"channel": "InAlAs2", "host": "Zr", "guest": "La", "share": 0.3, "nitrogen": 0}, "what": "one periodic stack of amorphous Zr₀.₇La₀.₃O₁.₈₅ and InAlAs₂(001), with two interfaces", "formula": "Al24In24La14Zr33As40O99", "method": "A stack is periodic, with two abrupt interfaces on InAlAs₂(001), and has no native oxide, interlayer, hydrogen or fixed charge. Both of the channel's faces end in Al and In. The insulator has just enough extra anions to take the electrons of the faces' cut bonds. The channel is an unstrained, ordered cell of eight atoms, and not a random alloy. The insulator was melted and quenched between the faces by the learned potential PET-MAD, with every mass set to 25 u, under restraints that keep the channel whole, its back bonds free of anions, the anions apart and the film unpolarised. Then r²SCAN relaxed it for up to about eight steps at one k-point, with the channel's inner planes held, and lined up the two sides by the potentials at their atoms. The insulator's edges are medians over 6 cells of the glass alone, which PET-MAD quenched and r²SCAN relaxed. They are from PBE0 with 1/ε∞ of exact exchange, in one snapshot of PET-MAD's zero-point and 300 K vibrations. The channel's edges are HSE06's at r²SCAN's lattice, with the valence edge raised as spin–orbit coupling raises r²SCAN's. The code is our DFT code, but for the channel's lattice and spin–orbit shift and the glass's ε∞, which are VASP's.", "check_against_measurements": {"summary": "This method failed its check, against internal photoemission from one group on 12 channels and photoemission from seven groups on silicon. Between channels, a change in the insulator's conduction edge over the channel's valence edge was 0.68 eV off (root mean square), where 0.5 was allowed and predicting no change gives 0.70. A change of insulator was 0.69 eV off for electrons, against 0.64, and 0.87 for holes, against 0.92. Without silica, both were about twice as far off as predicting no change. Against internal photoemission, the conduction edges of insulators other than silica lay 0.5 eV too low on silicon, on average, and 0.5 eV too high on germanium. Barriers for holes were 0.7 eV too high on average, and Al₂O₃'s and HfO₂'s on silicon 0.9 to 2.3 eV too high. Nine of the alloy channels weren't compared, SiGe among them. The channel's gap, which the barrier for electrons subtracts, is unchecked, as are the density, the permittivity and the bonds.", "properties": {}}, "caveats": ["The potential feels no long-range field, and it sets where the ions near the interface end up, and so the interface's dipole. Melting eight pairs again in r²SCAN moved their mean barriers by up to 0.7 eV, and the standard errors leave that out.", "A stack has a gap if r²SCAN gives it over 0.3 eV at its one k-point. The others are averaged in, and the mean is unsound if they are the majority.", "By our own rule, a cell is partly crystallised if its cations' strongest Bragg peak is over half a perfect crystal's. Glassy ones have 0.15 to 0.4 of it, and some lie between.", "The hybrid's gaps of these glasses can miss those of real films by about 2 eV either way. Silica's is 9.9 eV against a measured 8.9 (Afanas'ev and Stesmans, 2000)."], "this_stack": {"electron_barrier_ev": 1.598, "hole_barrier_ev": 2.768, "r2scan_gap_at_one_k_point_ev": 1.944}, "mean_of_all_stacks": {"electron_barrier_ev": 1.54, "hole_barrier_ev": 2.827, "percent_with_a_gap": 100.0}, "partly_crystallised": false, "strongest_bragg_peak_of_the_cations": 0.234, "mean_atom_of_the_channel_faces": {"bonds_to_insulator_anions": 2.188, "bonds_to_insulator_cations": 0.188, "bonds_along_the_face": 0.0, "share_with_under_four_bonds": 0.062}, "largest_force_left_ev_angstrom": 0.344, "quench_ps": 13.8, "structure_from_learned_potential": {"lattice_angstrom": [[11.771, 0.0, 0.0], [0.0, 11.771, 0.0], [0.0, 0.0, 32.199]], "sites_fractional": [["Al", 0.0384, 0.0126, 0.4518], ["In", 0.2757, 0.2823, 0.4523], ["Al", 0.0371, 0.5278, 0.4615], ["In", 0.2522, 0.7484, 0.4629], ["Al", 0.4722, 0.974, 0.4614], ["In", 0.7603, 0.2483, 0.4453], ["Al", 0.5173, 0.4897, 0.4602], ["In", 0.7361, 0.7228, 0.4619], ["As", 0.1185, 0.3877, 0.4112], ["As", 0.3962, 0.1267, 0.4138], ["As", 0.1199, 0.8616, 0.4104], ["As", 0.3961, 0.6256, 0.4175], ["As", 0.6158, 0.3719, 0.4064], ["As", 0.8953, 0.1151, 0.4088], ["As", 0.6127, 0.8687, 0.4157], ["As", 0.8894, 0.6226, 0.4137], ["Al", 0.0052, 0.2547, 0.3653], ["In", 0.2531, 0.0019, 0.3679], ["Al", 0.998, 0.7479, 0.3654], ["In", 0.2593, 0.5098, 0.3665], ["Al", 0.4999, 0.2464, 0.3643], ["In", 0.7438, 0.9926, 0.3663], ["Al", 0.4995, 0.7501, 0.3672], ["In", 0.7545, 0.5031, 0.3646], ["As", 0.1142, 0.125, 0.3199], ["As", 0.3858, 0.375, 0.3199], ["As", 0.1142, 0.625, 0.3199], ["As", 0.3858, 0.875, 0.3199], ["As", 0.6142, 0.125, 0.3199], ["As", 0.8858, 0.375, 0.3199], ["As", 0.6142, 0.625, 0.3199], ["As", 0.8858, 0.875, 0.3199], ["Al", 0.0, 0.0, 0.2742], ["In", 0.25, 0.25, 0.2742], ["Al", 0.0, 0.5, 0.2742], ["In", 0.25, 0.75, 0.2742], ["Al", 0.5, 0.0, 0.2742], ["In", 0.75, 0.25, 0.2742], ["Al", 0.5, 0.5, 0.2742], ["In", 0.75, 0.75, 0.2742], ["As", 0.1142, 0.375, 0.2285], ["As", 0.3858, 0.125, 0.2285], ["As", 0.1142, 0.875, 0.2285], ["As", 0.3858, 0.625, 0.2285], ["As", 0.6142, 0.375, 0.2285], ["As", 0.8858, 0.125, 0.2285], ["As", 0.6142, 0.875, 0.2285], ["As", 0.8858, 0.625, 0.2285], ["Al", 0.0, 0.25, 0.1828], ["In", 0.25, 0.0, 0.1828], ["Al", 0.0, 0.75, 0.1828], ["In", 0.25, 0.5, 0.1828], ["Al", 0.5, 0.25, 0.1828], ["In", 0.75, 0.0, 0.1828], ["Al", 0.5, 0.75, 0.1828], ["In", 0.75, 0.5, 0.1828], ["As", 0.1142, 0.125, 0.1371], ["As", 0.3858, 0.375, 0.1371], ["As", 0.1142, 0.625, 0.1371], ["As", 0.3858, 0.875, 0.1371], ["As", 0.6142, 0.125, 0.1371], ["As", 0.8858, 0.375, 0.1371], ["As", 0.6142, 0.625, 0.1371], ["As", 0.8858, 0.875, 0.1371], ["Al", 0.9989, 0.0078, 0.0898], ["In", 0.2473, 0.2531, 0.0898], ["Al", 0.001, 0.5012, 0.0922], ["In", 0.2486, 0.7523, 0.093], ["Al", 0.4995, 0.0073, 0.091], ["In", 0.7491, 0.2467, 0.088], ["Al", 0.4988, 0.5003, 0.0914], ["In", 0.7425, 0.7569, 0.0933], ["As", 0.125, 0.3933, 0.0443], ["As", 0.3816, 0.1252, 0.0434], ["As", 0.1171, 0.8806, 0.0467], ["As", 0.3913, 0.6336, 0.0484], ["As", 0.6037, 0.3753, 0.042], ["As", 0.8996, 0.1394, 0.0389], ["As", 0.6307, 0.8987, 0.0459], ["As", 0.8804, 0.6309, 0.0518], ["Al", 0.008, 0.2916, 0.9923], ["In", 0.2753, 0.9697, 0.9994], ["Al", 0.9917, 0.7586, 0.0057], ["In", 0.2206, 0.563, 0.9999], ["Al", 0.4708, 0.263, 0.9946], ["In", 0.7922, 0.9857, 0.9949], ["Al", 0.5077, 0.7726, 0.0083], ["In", 0.7725, 0.4821, 0.0071], ["O", 0.7555, 0.0581, 0.5388], ["O", 0.9822, 0.0273, 0.909], ["O", 0.5143, 0.6356, 0.894], ["Zr", 0.4056, 0.9948, 0.8483], ["Zr", 0.6425, 0.9289, 0.5479], ["O", 0.1861, 0.0262, 0.6716], ["O", 0.483, 0.6571, 0.6201], ["O", 0.2128, 0.2866, 0.5161], ["O", 0.8919, 0.8666, 0.5717], ["Zr", 0.2704, 0.4232, 0.7536], ["O", 0.1215, 0.6316, 0.4845], ["O", 0.095, 0.4377, 0.6559], ["O", 0.7403, 0.4744, 0.5628], ["O", 0.3903, 0.8347, 0.9816], ["O", 0.24, 0.31, 0.709], ["O", 0.8749, 0.3847, 0.7027], ["O", 0.1891, 0.302, 0.8801], ["Zr", 0.1059, 0.932, 0.8061], ["Zr", 0.3087, 0.255, 0.8327], ["O", 0.2926, 0.084, 0.5494], ["Zr", 0.7648, 0.6027, 0.7965], ["Zr", 0.8003, 0.5397, 0.687], ["O", 0.487, 0.1986, 0.7173], ["O", 0.4063, 0.356, 0.8741], ["O", 0.7812, 0.6341, 0.7355], ["O", 0.3534, 0.8962, 0.4771], ["La", 0.0313, 0.7358, 0.5428], ["O", 0.726, 0.7746, 0.8009], ["Zr", 0.7986, 0.4921, 0.5077], ["La", 0.4924, 0.5177, 0.8386], ["Zr", 0.1017, 0.6204, 0.6567], ["Zr", 0.9153, 0.8533, 0.9068], ["O", 0.4899, 0.8806, 0.8914], ["Zr", 0.9803, 0.2998, 0.6608], ["O", 0.7115, 0.5582, 0.8606], ["Zr", 0.6516, 0.9579, 0.8859], ["Zr", 0.6774, 0.6574, 0.9149], ["O", 0.9083, 0.8475, 0.9733], ["O", 0.8856, 0.2508, 0.8412], ["O", 0.146, 0.1121, 0.4611], ["O", 0.1376, 0.7305, 0.7062], ["O", 0.2715, 0.9026, 0.8284], ["O", 0.9579, 0.833, 0.7583], ["Zr", 0.7681, 0.0816, 0.666], ["Zr", 0.5587, 0.0708, 0.7609], ["Zr", 0.2637, 0.3623, 0.6473], ["O", 0.3486, 0.1858, 0.6407], ["Zr", 0.9206, 0.0343, 0.5587], ["O", 0.1544, 0.5388, 0.7699], ["O", 0.2261, 0.0107, 0.9412], ["O", 0.7636, 0.4135, 0.7979], ["O", 0.7863, 0.6403, 0.6353], ["La", 0.6219, 0.6416, 0.5691], ["O", 0.924, 0.4564, 0.8848], ["O", 0.268, 0.4139, 0.5857], ["La", 0.0777, 0.4487, 0.8365], ["Zr", 0.5266, 0.2185, 0.6509], ["O", 0.9152, 0.1566, 0.6945], ["O", 0.9552, 0.8935, 0.8435], ["O", 0.9084, 0.3479, 0.6105], ["Zr", 0.9715, 0.5443, 0.9373], ["O", 0.5149, 0.0062, 0.5128], ["O", 0.1329, 0.2415, 0.6254], ["O", 0.7874, 0.5704, 0.9491], ["O", 0.4634, 0.9666, 0.7243], ["O", 0.5768, 0.7177, 0.9641], ["O", 0.3874, 0.1208, 0.7985], ["O", 0.6772, 0.846, 0.6051], ["O", 0.4006, 0.3666, 0.7927], ["Zr", 0.5086, 0.2341, 0.9057], ["Zr", 0.3566, 0.9174, 0.5436], ["O", 0.4418, 0.3863, 0.6529], ["O", 0.6273, 0.4998, 0.6881], ["O", 0.5552, 0.0967, 0.874], ["O", 0.715, 0.9931, 0.7461], ["O", 0.6618, 0.2114, 0.7711], ["Zr", 0.7814, 0.3868, 0.8592], ["O", 0.9879, 0.1989, 0.5419], ["O", 0.5363, 0.9506, 0.8086], ["O", 0.0793, 0.2162, 0.9548], ["La", 0.7504, 0.2646, 0.5735], ["O", 0.091, 0.0285, 0.5799], ["O", 0.4956, 0.7242, 0.6988], ["O", 0.9713, 0.4533, 0.5024], ["O", 0.0112, 0.765, 0.6353], ["O", 0.1523, 0.9905, 0.7526], ["O", 0.4889, 0.8348, 0.5657], ["O", 0.4041, 0.6883, 0.8112], ["La", 0.4137, 0.3339, 0.5474], ["O", 0.6431, 0.5574, 0.4813], ["O", 0.1261, 0.4697, 0.9353], ["O", 0.6387, 0.3322, 0.8845], ["Zr", 0.8217, 0.913, 0.7872], ["Zr", 0.2829, 0.4299, 0.916], ["La", 0.3165, 0.6182, 0.5795], ["Zr", 0.2575, 0.7096, 0.8385], ["O", 0.3294, 0.9331, 0.6097], ["O", 0.1229, 0.7518, 0.8043], ["O", 0.9163, 0.4027, 0.9775], ["O", 0.5962, 0.5702, 0.782], ["O", 0.2811, 0.5631, 0.6537], ["O", 0.0064, 0.9834, 0.5039], ["O", 0.1055, 0.5985, 0.5881], ["O", 0.2427, 0.7837, 0.5356], ["Zr", 0.9279, 0.0851, 0.852], ["Zr", 0.1386, 0.1297, 0.5225], ["O", 0.8446, 0.106, 0.6128], ["O", 0.9735, 0.6986, 0.9064], ["O", 0.6742, 0.7971, 0.516], ["O", 0.3382, 0.1335, 0.8804], ["O", 0.6923, 0.2403, 0.6689], ["Zr", 0.8393, 0.8012, 0.6271], ["Zr", 0.0334, 0.6644, 0.7547], ["O", 0.9733, 0.5938, 0.6982], ["O", 0.8425, 0.9177, 0.6716], ["O", 0.1068, 0.0812, 0.8454], ["O", 0.7423, 0.9974, 0.9336], ["O", 0.1826, 0.314, 0.7955], ["O", 0.7679, 0.0053, 0.8424], ["La", 0.4951, 0.8703, 0.6473], ["La", 0.8486, 0.236, 0.7611], ["Zr", 0.4656, 0.5665, 0.6741], ["O", 0.9332, 0.0584, 0.7882], ["O", 0.4217, 0.3851, 0.4775], ["La", 0.5333, 0.7727, 0.7658], ["O", 0.4051, 0.5025, 0.729], ["O", 0.7603, 0.3186, 0.5023], ["O", 0.5968, 0.0493, 0.648], ["O", 0.3826, 0.3258, 0.9555], ["La", 0.2978, 0.1072, 0.7234], ["O", 0.5595, 0.2491, 0.589], ["La", 0.573, 0.3772, 0.744], ["Zr", 0.1477, 0.124, 0.9105], ["Zr", 0.4077, 0.7399, 0.9272], ["O", 0.8542, 0.6559, 0.5141], ["La", 0.0451, 0.9104, 0.6947], ["O", 0.9395, 0.5805, 0.7995], ["La", 0.0707, 0.3889, 0.5653], ["O", 0.2537, 0.5371, 0.8585], ["O", 0.3327, 0.579, 0.9461], ["O", 0.7495, 0.7998, 0.8943], ["Zr", 0.228, 0.0754, 0.6154], ["O", 0.4638, 0.5288, 0.5472], ["O", 0.5602, 0.1916, 0.9608], ["O", 0.2707, 0.7656, 0.8953], ["O", 0.0676, 0.6479, 0.9823]]}, "structure_after_r2scan": {"lattice_angstrom": [[11.771, 0.0, 0.0], [0.0, 11.771, 0.0], [0.0, 0.0, 32.199]], "sites_fractional": [["Al", 0.0276, 0.0086, 0.4479], ["In", 0.2701, 0.2797, 0.4509], ["Al", 0.0321, 0.5244, 0.4604], ["In", 0.2458, 0.7436, 0.4612], ["Al", 0.4638, 0.9712, 0.4608], ["In", 0.7457, 0.2451, 0.4442], ["Al", 0.4936, 0.4993, 0.4794], ["In", 0.7317, 0.7173, 0.4614], ["As", 0.1153, 0.3855, 0.4104], ["As", 0.3931, 0.1254, 0.4133], ["As", 0.1154, 0.8579, 0.409], ["As", 0.3939, 0.6196, 0.4197], ["As", 0.5995, 0.3767, 0.4111], ["As", 0.8876, 0.1177, 0.4076], ["As", 0.6086, 0.866, 0.4161], ["As", 0.8855, 0.6206, 0.4134], ["Al", 0.0024, 0.2532, 0.365], ["In", 0.2505, 0.9999, 0.3681], ["Al", 0.9947, 0.7446, 0.3648], ["In", 0.2586, 0.5086, 0.3671], ["Al", 0.5016, 0.2476, 0.3648], ["In", 0.7404, 0.9901, 0.3663], ["Al", 0.4963, 0.7459, 0.3682], ["In", 0.7462, 0.4943, 0.3667], ["As", 0.1142, 0.125, 0.3199], ["As", 0.3858, 0.375, 0.3199], ["As", 0.1142, 0.625, 0.3199], ["As", 0.3858, 0.875, 0.3199], ["As", 0.6142, 0.125, 0.3199], ["As", 0.8858, 0.375, 0.3199], ["As", 0.6142, 0.625, 0.3199], ["As", 0.8858, 0.875, 0.3199], ["Al", 0.0, 0.0, 0.2742], ["In", 0.25, 0.25, 0.2742], ["Al", 0.0, 0.5, 0.2742], ["In", 0.25, 0.75, 0.2742], ["Al", 0.5, 0.0, 0.2742], ["In", 0.75, 0.25, 0.2742], ["Al", 0.5, 0.5, 0.2742], ["In", 0.75, 0.75, 0.2742], ["As", 0.1142, 0.375, 0.2285], ["As", 0.3858, 0.125, 0.2285], ["As", 0.1142, 0.875, 0.2285], ["As", 0.3858, 0.625, 0.2285], ["As", 0.6142, 0.375, 0.2285], ["As", 0.8858, 0.125, 0.2285], ["As", 0.6142, 0.875, 0.2285], ["As", 0.8858, 0.625, 0.2285], ["Al", 0.0, 0.25, 0.1828], ["In", 0.25, 0.0, 0.1828], ["Al", 0.0, 0.75, 0.1828], ["In", 0.25, 0.5, 0.1828], ["Al", 0.5, 0.25, 0.1828], ["In", 0.75, 0.0, 0.1828], ["Al", 0.5, 0.75, 0.1828], ["In", 0.75, 0.5, 0.1828], ["As", 0.1142, 0.125, 0.1371], ["As", 0.3858, 0.375, 0.1371], ["As", 0.1142, 0.625, 0.1371], ["As", 0.3858, 0.875, 0.1371], ["As", 0.6142, 0.125, 0.1371], ["As", 0.8858, 0.375, 0.1371], ["As", 0.6142, 0.625, 0.1371], ["As", 0.8858, 0.875, 0.1371], ["Al", 0.9999, 0.0046, 0.0893], ["In", 0.2482, 0.251, 0.09], ["Al", 0.0009, 0.5004, 0.0915], ["In", 0.2491, 0.7517, 0.0932], ["Al", 0.5003, 0.005, 0.0903], ["In", 0.7487, 0.2455, 0.0879], ["Al", 0.5001, 0.4982, 0.0913], ["In", 0.7434, 0.7555, 0.0927], ["As", 0.1225, 0.3868, 0.0435], ["As", 0.3766, 0.1182, 0.0429], ["As", 0.113, 0.8717, 0.0456], ["As", 0.3902, 0.6304, 0.0486], ["As", 0.5993, 0.3687, 0.0413], ["As", 0.8964, 0.1338, 0.0383], ["As", 0.6272, 0.8926, 0.044], ["As", 0.8771, 0.6255, 0.0503], ["Al", 0.004, 0.2821, 0.9922], ["In", 0.27, 0.9616, 0.9982], ["Al", 0.9903, 0.7475, 0.003], ["In", 0.2198, 0.5575, 0.0022], ["Al", 0.4639, 0.2546, 0.9939], ["In", 0.7892, 0.9782, 0.9935], ["Al", 0.5031, 0.7656, 0.0061], ["In", 0.7691, 0.4737, 0.0065], ["O", 0.7457, 0.0553, 0.5377], ["O", 0.9697, 0.0245, 0.9076], ["O", 0.5002, 0.614, 0.8943], ["Zr", 0.3949, 0.9791, 0.8473], ["Zr", 0.6329, 0.9276, 0.5467], ["O", 0.1761, 0.0206, 0.6709], ["O", 0.4768, 0.6319, 0.6147], ["O", 0.1951, 0.2747, 0.5134], ["O", 0.8866, 0.8615, 0.5704], ["Zr", 0.2624, 0.4088, 0.752], ["O", 0.1167, 0.6273, 0.4839], ["O", 0.0906, 0.4274, 0.6548], ["O", 0.7257, 0.4674, 0.5619], ["O", 0.3829, 0.8245, 0.9799], ["O", 0.2354, 0.2964, 0.7065], ["O", 0.8669, 0.3774, 0.7003], ["O", 0.1825, 0.2845, 0.8782], ["Zr", 0.0956, 0.9133, 0.8061], ["Zr", 0.3023, 0.2408, 0.831], ["O", 0.2838, 0.0802, 0.5463], ["Zr", 0.7547, 0.5843, 0.7944], ["Zr", 0.7916, 0.5321, 0.6845], ["O", 0.477, 0.182, 0.7139], ["O", 0.3991, 0.3423, 0.8729], ["O", 0.7735, 0.6237, 0.7338], ["O", 0.3471, 0.8905, 0.4767], ["La", 0.0251, 0.7273, 0.5434], ["O", 0.7198, 0.7532, 0.8025], ["Zr", 0.7916, 0.485, 0.5075], ["La", 0.4815, 0.5054, 0.8352], ["Zr", 0.0967, 0.6083, 0.6547], ["Zr", 0.8956, 0.8481, 0.9066], ["O", 0.4769, 0.8628, 0.89], ["Zr", 0.9725, 0.2935, 0.658], ["O", 0.6963, 0.5406, 0.858], ["Zr", 0.6401, 0.9398, 0.8839], ["Zr", 0.665, 0.6389, 0.9129], ["O", 0.9063, 0.8421, 0.9731], ["O", 0.883, 0.2419, 0.839], ["O", 0.1379, 0.1046, 0.4573], ["O", 0.1328, 0.7142, 0.7047], ["O", 0.2603, 0.8862, 0.8282], ["O", 0.9498, 0.8153, 0.7577], ["Zr", 0.7641, 0.0777, 0.663], ["Zr", 0.5504, 0.0502, 0.7579], ["Zr", 0.2591, 0.353, 0.6448], ["O", 0.341, 0.1851, 0.629], ["Zr", 0.9103, 0.028, 0.5559], ["O", 0.1461, 0.5231, 0.7688], ["O", 0.2161, 0.0003, 0.9402], ["O", 0.7432, 0.3926, 0.7958], ["O", 0.7767, 0.6368, 0.6337], ["La", 0.6229, 0.643, 0.5659], ["O", 0.9058, 0.4479, 0.8824], ["O", 0.2706, 0.3961, 0.5821], ["La", 0.0683, 0.4297, 0.8387], ["Zr", 0.5169, 0.2059, 0.6482], ["O", 0.9045, 0.152, 0.6928], ["O", 0.9478, 0.8806, 0.8439], ["O", 0.9038, 0.346, 0.6078], ["Zr", 0.9622, 0.5347, 0.9348], ["O", 0.5032, 0.0063, 0.5127], ["O", 0.122, 0.2323, 0.6236], ["O", 0.7732, 0.5523, 0.9476], ["O", 0.4488, 0.9516, 0.7233], ["O", 0.5683, 0.7061, 0.9622], ["O", 0.3787, 0.1054, 0.797], ["O", 0.6719, 0.8422, 0.6033], ["O", 0.3954, 0.3495, 0.7901], ["Zr", 0.4982, 0.2195, 0.9059], ["Zr", 0.3481, 0.9093, 0.5433], ["O", 0.438, 0.3712, 0.6549], ["O", 0.6204, 0.4887, 0.6868], ["O", 0.5446, 0.079, 0.8755], ["O", 0.6898, 0.9458, 0.7477], ["O", 0.6681, 0.1839, 0.7578], ["Zr", 0.7683, 0.3714, 0.8575], ["O", 0.9809, 0.19, 0.5401], ["O", 0.5272, 0.9375, 0.8091], ["O", 0.078, 0.211, 0.9543], ["La", 0.739, 0.2614, 0.574], ["O", 0.0845, 0.0165, 0.5761], ["O", 0.4898, 0.7126, 0.6944], ["O", 0.9662, 0.4495, 0.5009], ["O", 0.0045, 0.7538, 0.6334], ["O", 0.1428, 0.9736, 0.7525], ["O", 0.4829, 0.8324, 0.5658], ["O", 0.4003, 0.68, 0.8089], ["La", 0.3881, 0.2675, 0.5459], ["O", 0.6437, 0.5563, 0.4817], ["O", 0.1104, 0.468, 0.918], ["O", 0.6309, 0.3119, 0.8846], ["Zr", 0.812, 0.8923, 0.7869], ["Zr", 0.2757, 0.4196, 0.9131], ["La", 0.3123, 0.599, 0.5735], ["Zr", 0.2524, 0.6938, 0.8357], ["O", 0.3214, 0.9314, 0.6085], ["O", 0.1143, 0.7336, 0.8028], ["O", 0.9159, 0.3961, 0.9774], ["O", 0.5877, 0.5558, 0.7782], ["O", 0.2768, 0.5475, 0.65], ["O", 0.9946, 0.9798, 0.5003], ["O", 0.1026, 0.5864, 0.5862], ["O", 0.2386, 0.7754, 0.5361], ["Zr", 0.9187, 0.0737, 0.8493], ["Zr", 0.1256, 0.1165, 0.5188], ["O", 0.8422, 0.1005, 0.6105], ["O", 0.9507, 0.6917, 0.9082], ["O", 0.6677, 0.7984, 0.5141], ["O", 0.3293, 0.1189, 0.8788], ["O", 0.6861, 0.2363, 0.6565], ["Zr", 0.8335, 0.7964, 0.6258], ["Zr", 0.0248, 0.6452, 0.7534], ["O", 0.9656, 0.5835, 0.6957], ["O", 0.8395, 0.9139, 0.6699], ["O", 0.0967, 0.0657, 0.8436], ["O", 0.7418, 0.9719, 0.9311], ["O", 0.1761, 0.2968, 0.7937], ["O", 0.7599, 0.988, 0.8423], ["La", 0.4875, 0.8612, 0.6454], ["La", 0.8508, 0.2335, 0.7593], ["Zr", 0.4579, 0.5535, 0.6716], ["O", 0.9174, 0.0425, 0.7861], ["O", 0.4128, 0.3688, 0.4835], ["La", 0.5324, 0.7596, 0.7625], ["O", 0.3942, 0.4922, 0.727], ["O", 0.7584, 0.3124, 0.5019], ["O", 0.5905, 0.0376, 0.6505], ["O", 0.3761, 0.3139, 0.954], ["La", 0.2858, 0.0933, 0.7255], ["O", 0.5473, 0.2299, 0.5856], ["La", 0.5633, 0.3617, 0.7405], ["Zr", 0.1369, 0.1128, 0.9092], ["Zr", 0.398, 0.7258, 0.9258], ["O", 0.8455, 0.6491, 0.518], ["La", 0.0404, 0.8942, 0.6945], ["O", 0.9291, 0.5555, 0.7963], ["La", 0.0658, 0.3783, 0.562], ["O", 0.2582, 0.5201, 0.8546], ["O", 0.3174, 0.5627, 0.9467], ["O", 0.7335, 0.7818, 0.8922], ["Zr", 0.2131, 0.0691, 0.6142], ["O", 0.4611, 0.553, 0.5295], ["O", 0.5535, 0.1804, 0.961], ["O", 0.261, 0.7438, 0.8935], ["O", 0.065, 0.6339, 0.9802]]}, "definitions": "The barrier for holes is the channel's valence edge less the insulator's, and that for electrons is the insulator's conduction edge less the channel's. By our own rule, the glass's valence edge passes over one filled level for every 20 anions, which in oxides usually puts it 0.2 to 0.7 eV under the highest, and with nitrogen can put it further. Its conduction edge passes over up to as many empty levels that are spread over fewer than ten atoms.", "run_times": ["r²SCAN and HSE06 on the channel's crystal in our DFT code (8 atoms): 322 s on 16 vCPUs (Intel Xeon).", "melt, quench and vibrations of the glass with PET-MAD, 6 runs (97 atoms): 1,274 to 2,112 s each on 4 vCPUs (AMD EPYC, Intel Xeon).", "r²SCAN relaxation of the glass in our DFT code, 6 runs (97 atoms): 145 to 419 s each on 16 vCPUs (AMD EPYC).", "levels of the glass in our DFT code, once with HSE06 and twice with dielectric-dependent PBE0, 6 runs (97 atoms): 240 to 477 s each on 16 vCPUs (AMD EPYC, Intel Xeon).", "melt and quench of the insulator on the channel with PET-MAD, 10 runs (234 atoms): 536 to 1,420 s each on 16 vCPUs (AMD EPYC, Intel Xeon).", "r²SCAN relaxation of the stack in our DFT code, 10 runs (234 atoms): 281 to 722 s each on 16 vCPUs (AMD EPYC, Intel Xeon)."]}